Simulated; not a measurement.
{"material": "amorphous SiO₂/largely crystalline HfO₂ with an oxide layer of 75% Al and 25% Ho", "family": "dipole layers between amorphous silica and largely crystalline hafnia", "design": {"dopant": "Al", "codopant": "Ho", "share": 25}, "added_cations_1e14_per_cm2": {"Al": 5.44, "Ho": 1.81}, "method": "Learned potentials made this structure. NEP89 quenched the two films, and PET-MAD relaxed them, and then, with every mass set to 25 u, melted the middle of the stack at 5000 K, held it at 3200 K for 4.5 ps, cooled it to 1400 K in 9 ps and then to 100 K, and relaxed it. r²SCAN in our DFT code at 500 eV (PAW, Γ point, dipole correction) then relaxed it for up to 12 steps, towards 0.12 eV/Å. Atoms tagged 0 stayed where the potentials put them, and those tagged 2 moved as one body. The undoped stacks' and crystalline oxides' values were calculated beforehand in our DFT code, with the same PAW files. A threshold shift is the vacuum step of a blank, which is the same stack with a layer of HfO₂, less this stack's. The learned potential is poor for open 4f shells, so it melted Y in place of Ho, and only the DFT relaxation tells the two apart. There Ho is trivalent, with its 4f electrons held in the core, so their levels are left out of the gap.", "check_against_measurements": "This method missed its check: for six elements, differences between mean shifts were 0.32 V off, where 0.25 was allowed and predicting no change gives 0.44. That supports a large change's direction, and not its size. The other quantities are unchecked. Measured with Al alone, in other stacks: +40 mV for each 10¹⁴/cm² (Suarez-Segovia et al., IEEE Electron Device Letters), and +0.12 V for 0.56 nm of its oxide (Zheng et al., IEEE Transactions on Electron Devices, 2022). No measured shift was compared for Ho.", "limits": "There is no silicon channel, gate metal or fixed charge, and the layer was put at the interface by hand. The potentials have no explicit long-range electrostatics. PET-MAD's energies favour large dipoles more than r²SCAN's do, so it probably exaggerates differences between layers. The slab's free faces can set its gap. The melt's height is fixed by an assumed volume for each oxide, which the added thickness mostly repeats.", "note": "This is one small glass. Its step scatters from glass to glass by 0.6 to 1.2 V, depending on the layer, so only the mean of many is a prediction. A state's shares are as our DFT code divides it among the atoms, and another division would give other shares.", "caution": "Some of these results are doubtful; see the notes after them.", "zero_of_the_shifts": "The blank only adds HfO₂ to HfO₂, which should shift nothing, yet its vacuum step lies 0.26 ± 0.05 V from that of the stack with no layer, for an unknown cause. So the zero of these shifts is unsure by about that much, and those from the blank were mostly more negative than the measured ones.", "threshold_shift_of_all_cells_V": {"mean": 0.084, "standard_error": 0.072, "cells": 127, "mean_from_the_stack_with_no_layer": 0.348}, "r2SCAN": {"vacuum_step_hafnia_less_silica_eV": -1.982, "slab_gap_eV": 3.904, "highest_filled_state_shares": {"O": 0.96, "Si": 0.02, "Hf": 0.01, "Al": 0.0, "Ho": 0.01}, "lowest_empty_state_shares": {"O": 0.4, "Si": 0.0, "Hf": 0.6, "Al": 0.0, "Ho": 0.0}, "threshold_shift_V": 0.643, "largest_force_left_eV_per_angstrom": 0.4, "dopants": {"Al": {"effective_coordination_number": 4.35, "oxygen_bond_angstrom": 1.807, "share_of_its_oxygens_on_Si": 0.41, "share_of_its_oxygens_on_Hf": 0.73}, "Ho": {"effective_coordination_number": 4.48, "oxygen_bond_angstrom": 2.2, "share_of_its_oxygens_on_Si": 0.22, "share_of_its_oxygens_on_Hf": 0.67}}, "Si_O_Si_bridges": 41, "oxygens_on_one_Si": 14, "O_O_bonds": 0}, "structure_from_the_learned_potentials": {"cell_angstrom": [10.5, 10.5, 29.0], "elements": "O Si O O O O Si O O O Si O O O Si O O Si O Si O Si O O O Si O Si Si O Si Si O O O O Si O O O O O Si O O O O O Si Si Si Si O O O O O O O O Si O O Si Si Si O O Si O Si O Hf O O O Hf Hf Hf O O O Hf Hf O O O Hf Hf O O Hf O O O O Hf O O Hf Hf Hf O O O O O O Hf O Hf O O O O O Hf O Hf Hf O Hf O Hf O O O O O O Hf O Hf O O O O O Hf Hf O O O O O O O Al O O Ho Al O Al O Ho Al O O O Al O Al O", "tags": "10101111011001011011101010001011110111000010000100101010010000010110110022222221112212211212111112211222112221112121212121212121221122121211121111111111111111111111", "positions_angstrom": [[6.051, 6.712, 17.488], [9.276, 6.598, 8.973], [3.938, 10.014, 11.769], [2.996, 5.014, 5.256], [6.047, 2.032, 11.25], [8.458, 8.416, 12.145], [8.176, 6.863, 11.874], [9.549, 2.119, 13.099], [1.563, 6.036, 6.987], [8.764, 6.312, 10.464], [0.285, 1.3, 12.353], [9.256, 2.443, 7.541], [2.486, 1.594, 8.98], [6.948, 2.119, 13.914], [8.118, 1.306, 7.43], [7.962, 0.347, 11.476], [2.653, 4.233, 13.47], [5.619, 5.34, 8.527], [4.642, 7.809, 10.5], [4.516, 9.422, 10.392], [0.945, 9.879, 15.445], [3.418, 9.474, 7.51], [4.534, 0.749, 14.077], [8.483, 7.932, 8.455], [3.71, 8.699, 14.037], [4.455, 5.193, 5.959], [5.246, 6.572, 5.597], [1.819, 4.564, 6.323], [7.492, 7.183, 16.912], [4.248, 5.209, 7.617], [4.548, 9.83, 13.281], [1.448, 2.54, 9.812], [8.886, 5.974, 13.028], [0.354, 4.375, 12.226], [0.328, 7.123, 8.919], [4.115, 6.079, 12.4], [7.765, 9.775, 12.726], [2.365, 3.434, 10.837], [0.644, 3.569, 8.828], [4.739, 2.2, 7.673], [10.146, 8.079, 6.545], [4.772, 8.794, 6.934], [5.161, 6.483, 11.236], [6.522, 4.073, 8.008], [7.016, 1.912, 6.396], [3.622, 9.763, 9.113], [6.17, 6.789, 8.055], [5.953, 10.074, 10.089], [5.922, 2.996, 6.917], [5.887, 7.631, 6.681], [6.856, 0.877, 10.383], [8.675, 8.676, 7.029], [0.366, 10.257, 12.666], [8.685, 10.321, 7.078], [0.407, 1.674, 10.74], [0.257, 4.085, 6.22], [2.465, 3.141, 6.845], [6.585, 6.665, 11.932], [2.119, 8.528, 7.363], [7.323, 1.287, 8.844], [10.026, 3.853, 7.674], [3.101, 0.407, 6.777], [5.366, 3.873, 5.657], [4.118, 4.984, 13.606], [0.922, 7.451, 7.426], [6.459, 2.969, 12.55], [5.248, 3.883, 13.198], [9.201, 5.213, 8.074], [1.726, 3.576, 12.315], [5.314, 5.32, 10.098], [3.167, 1.871, 7.525], [7.318, 8.254, 6.191], [9.801, 2.41, 22.214], [8.446, 9.414, 23.675], [3.196, 5.91, 23.685], [8.446, 5.91, 23.676], [9.814, 5.909, 22.208], [7.144, 4.158, 23.314], [9.814, 9.412, 22.206], [2.36, 6.038, 19.319], [0.039, 0.214, 18.035], [4.97, 0.545, 18.812], [1.899, 7.66, 23.315], [7.151, 7.661, 23.306], [10.436, 5.828, 20.154], [8.388, 0.674, 21.724], [5.996, 2.412, 23.743], [9.199, 2.096, 17.945], [6.546, 7.609, 19.732], [3.138, 4.153, 21.734], [7.701, 3.838, 12.062], [1.891, 0.662, 23.322], [4.664, 2.31, 16.489], [3.149, 7.717, 17.101], [7.835, 8.3, 18.134], [2.592, 0.696, 17.598], [3.953, 9.553, 17.772], [0.744, 2.41, 23.744], [5.667, 4.158, 21.93], [3.968, 2.458, 18.356], [1.202, 4.067, 19.455], [4.562, 5.911, 22.212], [0.418, 4.158, 21.932], [6.006, 5.916, 23.734], [0.831, 5.72, 15.667], [8.222, 0.347, 18.666], [3.15, 7.663, 21.73], [5.666, 0.664, 21.93], [4.549, 2.412, 22.221], [2.431, 3.872, 17.785], [1.245, 0.599, 19.757], [8.636, 5.98, 17.036], [6.007, 9.409, 23.736], [3.824, 5.593, 15.075], [5.676, 7.662, 21.918], [8.612, 10.156, 14.071], [7.144, 0.663, 23.313], [5.174, 5.977, 20.14], [4.561, 9.412, 22.214], [5.806, 1.119, 15.504], [3.187, 2.413, 23.703], [1.185, 7.631, 19.812], [8.388, 4.152, 21.726], [6.397, 4.252, 19.785], [0.754, 5.914, 23.739], [10.327, 2.232, 19.94], [3.195, 9.414, 23.686], [6.646, 9.441, 20.411], [0.418, 0.665, 21.931], [3.136, 0.674, 21.735], [4.134, 6.268, 18.216], [10.181, 9.458, 20.189], [1.893, 4.158, 23.321], [8.438, 2.412, 23.694], [0.066, 7.762, 14.321], [0.428, 7.661, 21.921], [5.214, 2.524, 20.178], [8.401, 7.663, 21.721], [6.666, 0.834, 19.846], [9.456, 6.224, 15.013], [5.321, 9.931, 16.43], [0.754, 9.408, 23.737], [10.288, 7.664, 18.402], [7.572, 2.761, 19.071], [5.0, 4.297, 18.331], [1.563, 2.107, 13.018], [0.36, 2.189, 16.386], [9.377, 5.841, 18.654], [7.833, 7.54, 15.399], [10.098, 4.166, 18.258], [1.734, 3.867, 15.688], [9.317, 9.346, 18.598], [6.19, 9.546, 13.092], [8.617, 2.33, 14.637], [9.145, 4.077, 14.645], [2.271, 7.536, 15.062], [9.24, 4.138, 12.809], [7.752, 5.826, 19.529], [2.233, 9.33, 19.476], [8.063, 1.824, 16.252], [1.091, 0.6, 16.616], [4.696, 8.151, 19.084], [10.296, 9.494, 14.131], [2.348, 2.308, 19.739]]}, "structure_after_r2SCAN": {"cell_angstrom": [10.5, 10.5, 29.0], "elements": "O Si O O O O Si O O O Si O O O Si O O Si O Si O Si O O O Si O Si Si O Si Si O O O O Si O O O O O Si O O O O O Si Si Si Si O O O O O O O O Si O O Si Si Si O O Si O Si O Hf O O O Hf Hf Hf O O O Hf Hf O O O Hf Hf O O Hf O O O O Hf O O Hf Hf Hf O O O O O O Hf O Hf O O O O O Hf O Hf Hf O Hf O Hf O O O O O O Hf O Hf O O O O O Hf Hf O O O O O O O Al O O Ho Al O Al O Ho Al O O O Al O Al O", "tags": "10101111011001011011101010001011110111000010000100101010010000010110110022222221112212211212111112211222112221112121212121212121221122121211121111111111111111111111", "positions_angstrom": [[6.521, 6.4, 17.017], [9.276, 6.598, 8.973], [4.071, 10.113, 11.715], [2.996, 5.014, 5.256], [6.096, 1.899, 11.201], [8.492, 8.285, 11.998], [8.153, 6.733, 11.797], [9.767, 2.019, 12.917], [1.563, 6.036, 6.987], [8.643, 6.204, 10.366], [0.471, 1.204, 12.167], [9.256, 2.443, 7.541], [2.486, 1.594, 8.98], [7.22, 1.954, 13.696], [8.118, 1.306, 7.43], [8.078, 0.248, 11.336], [2.987, 3.941, 13.586], [5.619, 5.34, 8.527], [4.577, 7.778, 10.633], [4.546, 9.382, 10.359], [1.291, 9.582, 15.029], [3.418, 9.474, 7.51], [4.626, 0.57, 14.163], [8.483, 7.932, 8.455], [3.978, 8.487, 13.772], [4.455, 5.193, 5.959], [5.246, 6.572, 5.597], [1.819, 4.564, 6.323], [7.932, 6.969, 16.505], [4.248, 5.209, 7.617], [4.661, 9.787, 13.193], [1.509, 2.594, 9.776], [8.984, 5.781, 12.787], [0.665, 4.346, 12.47], [0.328, 7.123, 8.919], [4.176, 5.91, 12.525], [7.923, 9.686, 12.571], [2.454, 3.465, 10.806], [0.644, 3.569, 8.828], [4.739, 2.2, 7.673], [10.146, 8.079, 6.545], [4.772, 8.794, 6.934], [5.128, 6.421, 11.298], [6.522, 4.073, 8.008], [7.016, 1.912, 6.396], [3.622, 9.763, 9.113], [6.17, 6.789, 8.055], [6.03, 9.928, 10.033], [5.922, 2.996, 6.917], [5.887, 7.631, 6.681], [6.899, 0.764, 10.322], [8.675, 8.676, 7.029], [0.519, 10.144, 12.36], [8.685, 10.321, 7.078], [0.452, 1.704, 10.62], [0.257, 4.085, 6.22], [2.465, 3.141, 6.845], [6.572, 6.589, 11.978], [2.119, 8.528, 7.363], [7.323, 1.287, 8.844], [10.026, 3.853, 7.674], [3.101, 0.407, 6.777], [5.366, 3.873, 5.657], [4.414, 4.784, 13.704], [0.922, 7.451, 7.426], [6.681, 2.847, 12.407], [5.57, 3.814, 13.128], [9.201, 5.213, 8.074], [1.996, 3.468, 12.357], [5.285, 5.32, 10.103], [3.167, 1.871, 7.525], [7.318, 8.254, 6.191], [10.445, 2.113, 21.735], [9.09, 9.117, 23.196], [3.84, 5.613, 23.205], [9.09, 5.613, 23.197], [10.458, 5.612, 21.728], [7.789, 3.861, 22.834], [10.458, 9.114, 21.727], [2.902, 5.713, 18.778], [0.528, -0.128, 17.6], [5.346, 0.183, 18.496], [2.543, 7.363, 22.835], [7.795, 7.364, 22.827], [10.991, 5.542, 19.679], [9.032, 0.377, 21.245], [6.64, 2.115, 23.263], [9.66, 1.693, 17.589], [6.938, 7.264, 19.24], [3.782, 3.856, 21.254], [7.934, 3.639, 11.823], [2.536, 0.365, 22.842], [5.545, 1.803, 16.33], [3.403, 7.531, 16.658], [8.317, 8.017, 17.74], [3.034, 0.434, 17.16], [4.405, 9.228, 17.364], [1.388, 2.113, 23.265], [6.311, 3.861, 21.45], [4.507, 2.16, 17.926], [1.766, 3.807, 19.038], [5.206, 5.614, 21.733], [1.062, 3.861, 21.452], [6.65, 5.618, 23.255], [1.162, 5.707, 15.337], [8.718, -0.013, 18.274], [3.794, 7.366, 21.251], [6.31, 0.367, 21.451], [5.194, 2.115, 21.742], [2.961, 3.544, 17.342], [1.798, 0.32, 19.285], [9.079, 5.776, 16.606], [6.651, 9.112, 23.257], [4.324, 5.318, 15.236], [6.321, 7.365, 21.439], [8.83, 10.025, 13.889], [7.789, 0.366, 22.834], [5.7, 5.636, 19.681], [5.205, 9.115, 21.735], [6.38, 0.564, 15.139], [3.832, 2.116, 23.223], [1.776, 7.327, 19.292], [9.033, 3.854, 21.246], [6.918, 3.982, 19.274], [1.399, 5.617, 23.259], [10.848, 1.968, 19.448], [3.839, 9.116, 23.207], [6.999, 9.115, 19.933], [1.062, 0.368, 21.452], [3.781, 0.377, 21.256], [4.556, 5.89, 17.394], [10.752, 9.145, 19.724], [2.537, 3.86, 22.841], [9.082, 2.115, 23.214], [0.292, 7.611, 13.823], [1.073, 7.364, 21.442], [5.76, 2.236, 19.699], [9.045, 7.366, 21.241], [7.106, 0.504, 19.377], [9.8, 6.061, 14.64], [5.912, 9.429, 16.137], [1.398, 9.111, 23.258], [10.808, 7.372, 17.926], [8.102, 2.444, 18.657], [5.506, 3.994, 17.83], [1.785, 1.928, 12.842], [0.691, 1.838, 15.996], [9.921, 5.598, 18.177], [8.237, 7.403, 15.013], [10.782, 3.998, 17.667], [1.714, 3.72, 15.612], [9.83, 9.013, 18.184], [6.369, 9.638, 13.105], [8.86, 2.206, 14.429], [9.369, 3.925, 14.465], [2.367, 7.532, 14.731], [9.45, 3.98, 12.614], [8.284, 5.535, 19.046], [2.786, 9.064, 19.078], [8.456, 1.47, 15.948], [1.546, 0.314, 16.19], [5.123, 7.744, 18.511], [10.499, 9.322, 13.788], [2.865, 2.035, 19.352]]}, "notes_on_the_results": {"known_limit": "Where our DFT code holds a lanthanide's 4f shell in the core, it uses pslibrary's PAW files with an added f projector. That projector was set by agreement with VASP, so a repeat in VASP isn't wholly independent. "}, "run_times": ["melt and quench of 2 cells with the learned potential PET-MAD, 64 runs (164 atoms): 3,241 to 6,886 s each on 4 vCPUs (AMD EPYC, Intel Xeon).", "r²SCAN relaxation in our DFT code, 128 runs (164 atoms): 120 to 968 s each on 16 vCPUs (AMD EPYC, Intel Xeon).", "HSE06 single point in our DFT code, 4 runs (164 atoms): 566 to 756 s each on 16 vCPUs (AMD EPYC, Intel Xeon)."]}